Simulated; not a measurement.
{"title": "La dissolved in Mo₃Al", "series": ["Guests in Mo₃Al, on the Al site", "Guests in Mo₃Al, on the Mo site", "La in intermetallic compounds, on a host atom's site"], "method": "Plane-wave PAW DFT in our DFT code, in a neutral periodic cell of the ideal crystal, of fixed size, at 0 K, with no zero-point energy or spin–orbit coupling. The learned potentials PET-MAD-S 1.6 and PET-OMat-S 1.0 proposed starting structures, and give none of the values. r²SCAN relaxed them with quicker settings: a 2×2×2 k-mesh, a smearing of 0.2 eV, coarser grids, larger cores for a host's late metals, and plane waves that fade out around 390 eV. r²SCAN's energies are single points at those structures, on a 5×5×5 mesh (interpolated from a coarser one) with that cutoff at 450 eV and a search for lower electronic and magnetic states, and are extrapolated from a smearing of 0.1 eV to none. PBEsol, RPBE and optB86b-vdW gave single points on the coarse mesh, with spin only where r²SCAN has moments and with those structures stretched to each one's own lattice, and take r²SCAN's correction for the mesh.", "definitions": "A solution energy is that of putting one guest atom in the crystal, and is positive where that costs energy. The guest comes from double hexagonal close-packed La. A removed host atom goes to a reservoir at either of two limits. Each is where the host meets that pure element (body-centred cubic Mo; face-centred cubic Al) or, if that comes first, where the other element's vacancies cost nothing. Each method has its own limits, which are named as in r²SCAN. These are outer bounds, which ignore antisites, the host's other compounds and any that the guest would form. A relaxation volume is by how much the defect would swell a free crystal, from the cell's pressure. The strain energy is roughly what that swelling would take off the solution energy, and hasn't been taken off. A route's highest saddle includes the making of any vacancy, and so is its activation energy in equilibrium, along its easiest direction. Routes and sites that aren't listed aren't compared, and may be lower.", "known_errors": "These solution energies haven't been checked against measurements. In compounds, activation energies were on average 51% off the measured ones, and 9 of 10 were too high. That misses our mark for the values. In tests, a final mesh 1.6 times as dense moved 9 solution energies by 0.03 eV on average (0.9% of their size, and 0.06 eV at most). Cells of twice the size moved 15 solution energies by 0.05 eV on average (1.4% of their size, and 0.19 eV at most). VASP in our DFT code's place moved 9 solution energies by 0.01 eV on average (0.3% of their size, and 0.03 eV at most).", "host": {"name": "Mo₃Al", "structure": "Cr₃Si type (A15)", "space_group": "Pm-3n (223)", "r²SCAN lattice constants, Å": [4.947, 4.947, 4.947], "r²SCAN bulk modulus, GPa": 235, "supercell": "128 sites, at least 13.99 Å from their images", "formation energy, eV per atom": {"r²SCAN": -0.26, "PBEsol": -0.24, "RPBE": -0.23, "optB86b-vdW": -0.23}, "r²SCAN mean Bader charges, e": {"Mo": -0.39, "Al": 1.18}, "r²SCAN chemical potentials, in eV from the pure elements'": {"Mo-rich": {"Mo": 0.0, "Al": -1.03}, "Al-rich": {"Mo": -0.34, "Al": 0.0}}}, "sites": {"on the Mo site": {"solution energy, eV": {"against pure Mo": {"r²SCAN": 4.06, "PBEsol": 3.72, "RPBE": 3.75, "optB86b-vdW": 3.68}, "Mo-rich": {"r²SCAN": 4.06, "PBEsol": 3.72, "RPBE": 3.75, "optB86b-vdW": 3.68}, "Al-rich": {"r²SCAN": 3.72, "PBEsol": 3.4, "RPBE": 3.45, "optB86b-vdW": 3.38}}, "agreement": "r²SCAN, PBEsol, RPBE and optB86b-vdW put its value against pure Mo from 3.68 to 4.06 eV, a spread of 9% of r²SCAN's value.", "in r²SCAN": {"guest's nearest atoms' distances, Å": {"Mo": [2.54, 2.54, 3.11, 3.12, 3.12, 3.12, 3.12, 3.12, 3.12, 3.12], "Al": [2.87, 2.87, 2.88, 2.88]}, "guest's Bader charge, e": 0.48, "guest's Bader volume, Å³": 18.3, "guest's moment, μB": 0.0, "relaxation volume, Å³": 14.0, "those distances in the perfect crystal, Å": {"Mo": [2.47, 2.47, 3.03, 3.03, 3.03, 3.03, 3.03, 3.03, 3.03, 3.03], "Al": [2.77, 2.77, 2.77, 2.77]}, "guest's distance from the site, Å": 0.0, "largest move of a host atom, Å": 0.11, "strain energy of the fixed cell, eV": 0.07, "atoms around the guest (x y z from it, Å)": "Mo 2.54 0.00 0.00; Mo -2.54 0.00 0.00; Al 1.28 -2.57 0.00; Al -1.28 0.00 2.57; Al -1.28 0.00 -2.57; Al 1.28 2.57 0.00; Mo -1.28 -2.55 -1.25; Mo -1.28 -2.55 1.25; Mo 1.28 1.25 2.55; Mo 1.28 -1.24 2.55; Mo 1.28 -1.24 -2.55; Mo -1.28 2.56 1.25; Mo 1.28 1.25 -2.55; Mo -1.28 2.56 -1.25"}}, "on the Al site": {"solution energy, eV": {"against pure Al": {"r²SCAN": 5.68, "PBEsol": 5.18, "RPBE": 5.29, "optB86b-vdW": 5.14}, "Mo-rich": {"r²SCAN": 4.65, "PBEsol": 4.23, "RPBE": 4.37, "optB86b-vdW": 4.23}, "Al-rich": {"r²SCAN": 5.68, "PBEsol": 5.18, "RPBE": 5.29, "optB86b-vdW": 5.14}}, "agreement": "r²SCAN, PBEsol, RPBE and optB86b-vdW put its value against pure Al from 5.14 to 5.68 eV, a spread of 10% of r²SCAN's value.", "in r²SCAN": {"guest's nearest atoms' distances, Å": {"Mo": [2.86, 2.87, 2.87, 2.87, 2.87, 2.87, 2.87, 2.88, 2.88, 2.88, 2.88, 2.88]}, "guest's moment, μB": 0.0, "relaxation volume, Å³": 13.6, "those distances in the perfect crystal, Å": {"Mo": [2.77, 2.77, 2.77, 2.77, 2.77, 2.77, 2.77, 2.77, 2.77, 2.77, 2.77, 2.77]}, "guest's distance from the site, Å": 0.0, "largest move of a host atom, Å": 0.12, "strain energy of the fixed cell, eV": 0.07, "atoms around the guest (x y z from it, Å)": "Mo 0.00 -2.58 1.25; Mo -1.25 0.01 2.58; Mo -2.58 1.26 0.00; Mo 0.00 2.58 -1.25; Mo 1.25 0.00 -2.58; Mo 2.58 -1.25 0.00; Mo -2.59 -1.25 0.00; Mo 0.00 -2.59 -1.26; Mo 1.26 0.00 2.59; Mo -1.25 0.00 -2.59; Mo 2.59 1.26 0.00; Mo 0.00 2.59 1.25"}}}, "compared": {"Mo-rich": {"lowest of these sites": {"r²SCAN": "Mo site", "PBEsol": "Mo site", "RPBE": "Mo site", "optB86b-vdW": "Mo site"}, "each route's highest saddle over the guest on its lowest site, eV": {"by Mo vacancies": {"r²SCAN": 5.51, "PBEsol": 5.53, "RPBE": 5.0, "optB86b-vdW": 5.23}}}, "Al-rich": {"lowest of these sites": {"r²SCAN": "Mo site", "PBEsol": "Mo site", "RPBE": "Mo site", "optB86b-vdW": "Mo site"}, "each route's highest saddle over the guest on its lowest site, or in a pair with a vacancy where that lies lower, eV": {"by Mo vacancies": {"r²SCAN": 5.17, "PBEsol": 5.21, "RPBE": 4.72, "optB86b-vdW": 4.93}}, "such a pair's depth under the lowest site, with its vacancy paid for and with no clusters, eV": {"on Mo sites": {"r²SCAN": 0.0, "PBEsol": -0.21, "RPBE": 0.03, "optB86b-vdW": -0.09}}}}, "run_times": ["r²SCAN relaxation of the perfect supercell, in our DFT code (128 atoms): 73 s on 16 vCPUs (AMD EPYC).", "r²SCAN single points at the full cutoff, on the fine mesh with a search for lower electronic states, and on the coarse mesh, in our DFT code, 3 runs (128 atoms): 38 to 52 s each on one H100.", "single points in PBEsol, RPBE, optB86b-vdW, in our DFT code, 3 runs (128 atoms): 12 to 14 s each on one H100.", "relaxations of a reference crystal or molecule in each functional, in our DFT code, 8 runs (1 to 8 atoms): 5 to 47 s each on 8 vCPUs (AMD EPYC).", "a search for single sites' forms with the learned potential PET-MAD-S 1.6, which only proposes structures, 2 runs (128 atoms): 103 to 130 s each on 4 vCPUs (AMD EPYC).", "r²SCAN relaxations of one site, in our DFT code, 2 runs (128 atoms): 229 to 233 s each on 8 vCPUs (AMD EPYC 9755)."]}